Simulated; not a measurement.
{"formula": "Ca2EuSbO6", "space_group": "Pc", "property": "band gap", "method": {"name": "HSE06, without phonons or spin–orbit coupling", "program": "dft", "known_error": "We have no test on trivalent europium, whose empty 4f level may set the gap, and in our tests on three chalcogenides of divalent europium, whose gaps start from 4f levels, HSE06 was 1 to 1.5 eV narrower than the measured gap."}, "notes": ["The least direct gap is taken within one spin.", "Spin–orbit coupling, which is left out, splits a partly filled f shell, and may change this gap markedly.", "Coordinates of k are in the reciprocal axes of the conventional cell.", "The remaining notes are on the crystal's structure and ground state.", "r²SCAN puts Eu's filled 4f levels too high, which narrows the gap of a compound of divalent Eu or closes it, and its volume can be 5% too small. It also binds trivalent Eu too weakly, by about 0.6 eV for each Eu atom beyond its usual error, in our test against measurement.", "r²SCAN can choose the wrong magnetic order, or give one to a crystal that really has none."], "caution": "The crystal's structure or ground state is in some doubt; see the notes after the results.", "values": {"band_gap_eV": 3.15, "gap_type": "indirect", "valence_top_at": "zone-boundary point k = (0.5, 0, 0)", "conduction_bottom_at": "zone-boundary point k = (0.5, 0.5, 0)", "least_direct_gap_eV": 3.19, "least_direct_gap_at": "zone-boundary point k = (0.5, 0, 0)", "band_gap_with_spin_orbit_eV": null}, "structure": {"cell": {"a": 5.596, "b": 5.86, "c": 9.809, "beta": 124.36}, "sites": [["Ca", "2a", 0, 0.1974, 0], ["Ca", "2a", 0.2295, 0.2459, 0.7466], ["Eu", "2a", 0.4521, 0.3119, 0.4882], ["Sb", "2a", 0.7308, 0.2452, 0.2488], ["O", "2a", 0.0796, 0.0691, 0.3082], ["O", "2a", 0.3927, 0.4275, 0.199], ["O", "2a", 0.4948, 0.0403, 0.6754], ["O", "2a", 0.6222, 0.3112, 0.0212], ["O", "2a", 0.8315, 0.1875, 0.4767], ["O", "2a", 0.9878, 0.4786, 0.8253]], "relaxed_in": "r²SCAN", "starting_structure": "a guess, made by putting other elements into another crystal's structure, and relaxing or resizing it with learned potentials"}, "ground_state": {"method": "r²SCAN", "program": "dft", "energy_above_hull_meV_per_atom": 2, "band_gap_eV": 0.58, "band_gap_with_spin_orbit_eV": 0.56, "magnetic_order": "ferromagnetic", "kind_of_order_is_decided_in_this_method": false}, "notes_on_the_results": {"notes": ["Both edges belong to the majority spin.", "HSE06 with spin–orbit coupling isn't set up here for magnets. The change that the coupling makes in r²SCAN would leave a gap of 3.13 eV, but what it does to this partly filled shell there needn't hold in HSE06.", "The remaining notes are on the crystal's structure and ground state.", "Its Eu has a moment of about 6 μB, which marks it as trivalent, or nearly so. The real trivalent ion has no moment in its ground state, since its orbital moment, which is left out here, cancels its spin. r²SCAN also puts its one empty majority-spin 4f level at or just above the Fermi level, which closes any real gap or makes it far too narrow.", "The magnetic order is undecided, since the lowest states are too close to rank with confidence.", "The gap depends on the order: in r²SCAN and on the same k-points, another state, with opposed spins and no net moment, has a gap that is 0.08 eV wider."]}, "run_times": {"this_property": ["HSE06 single point with band energies (20 atoms, 36 k-points, bands at 9 k-points, spin-polarised): 3.4 min on 16 vCPUs (Intel Xeon)."]}}